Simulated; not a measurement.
{"formula": "Ta3N5", "space_group": "Cmcm", "property": "a dopant's or impurity's charge states, levels and formation energy", "of": {"defect": "S on N's site", "site": ["N", "8f", 0, 0.047, 0.1187]}, "series": ["Guests on N's site in Ta3N5 (Cmcm)", "S on N's site in different crystals"], "results": {"r²SCAN": {"method": {"name": "r²SCAN supercell at one k-point, searched from several starting structures in PBEsol, corrected for its size, and set against HSE06's band edges, with the energies of the states that are stable or nearly so from a larger supercell of 160 atoms", "program": "VASP 6.6.1 for the supercells and the alignment of the band edges, and our DFT code for the host's permittivities, gap in HSE06 and competing phases, with our own scripts for the search, the relaxations and the size correction", "known_error": "As it's run here, 16 levels of single donors were 0.12 eV from measured ones on average, or 39% of their mean depth. It gave no value for 4 more, which may be the harder ones. The tests of the method as it's run here weren't blind: the calculation, and our rules for which values count, were refined after results on those cases had been seen, though nothing was fitted to them. With earlier builds and no larger supercell, a blind test missed our pass mark on 20 donors, whose depths were 0.15 eV from measured ones on average (75% of the mean depth). Formation energies were checked only for 8 interstitial 3d metals in Si, and were 0.43 eV (16%) from measured ones on average, and mostly too low.", "formation_energies": "They are VASP's, all lowered by 0.18 eV, which is our DFT code's difference from it on single points at a charge of +1, each with its own elements. That is because VASP's PAW files here are lighter."}, "values": {"host_band_gap_in_HSE06_eV": 2.27, "stable_charges": [1, 0], "further_charges_may_be_stable": true, "transition_levels": [{"charges": "+1/0", "rests_on": "a hydrogen-like model with r²SCAN's band mass", "above_valence_band_eV": 2.27, "below_conduction_band_eV": 0.0, "kind": "shallow donor"}], "formation_energy_with_fermi_level_at_valence_band_top_eV": {"+1": -0.47, "0": 1.8}, "formation_energy_with_fermi_level_in_mid_gap_eV": 0.67, "growth_for_these_energies": {"chemical_potentials_from_elements_at_0_K_eV": {"S": -0.98, "N": -1.02}, "in_equilibrium_with": ["solid TaNS from our own calculations", "solid TaN from the Materials Project"]}}, "bader_charges": {"method": "Bader's partition of r²SCAN's density in our DFT code, on VASP's structures and spins, in units of e. They are usually much smaller than formal charges.", "by_the_cell's_charge": {"+1": {"guest": -1.02, "atom_that_it_replaces": -1.56, "nearest_neighbours": [{"element": "Ta", "count": 3, "mean_charge": 2.63, "in_the_perfect_crystal": 2.71}, {"element": "N", "count": 3, "mean_charge": -1.61, "in_the_perfect_crystal": -1.63}]}}}, "second_code": {"method": "Our DFT code repeated the stable states in r²SCAN as single points on VASP's structures and spins, with its own PAW files and its own energies of the elements. It then searched each for a lower electronic state, with the spin free and the atoms held. The structures, the band edges, any change in a larger supercell and any hydrogen-like estimate are taken from the first calculation, so those aren't checked.", "formation_energy_from_the_elements_in_mid_gap": {"dft_eV": 0.7, "difference_as_percent": -20.5}, "search_by_charge": {"+1": "It found no state more than 0.05 eV lower."}}}, "HSE06": {"method": {"name": "HSE06 supercell at one k-point, with the atoms relaxed from where r²SCAN left them after a search in PBEsol, and corrected for its size, with r²SCAN's changes of energy in a larger supercell of 160 atoms", "program": "Our DFT code, after the semilocal runs in VASP 6.6.1, with our own scripts for the search, the relaxations and the size correction", "known_error": "As it's run here, 19 levels of single donors were 0.10 eV from measured ones on average, or 32% of their mean depth. It gave no value for 1 more, which may be the harder ones. The tests of the method as it's run here weren't blind: the calculation, and our rules for which values count, were refined after results on those cases had been seen, though nothing was fitted to them. With an earlier build of VASP, no larger supercell and the atoms held, a blind test missed our pass mark on 20 donors, whose depths were 0.13 eV from measured ones on average (59% of the mean depth)."}, "values": {"host_band_gap_eV": 2.27, "stable_charges": [1, 0], "further_charges_may_be_stable": true, "transition_levels": [{"charges": "+1/0", "rests_on": "a hydrogen-like model with r²SCAN's band mass", "above_valence_band_eV": 2.27, "below_conduction_band_eV": 0.0, "kind": "shallow donor"}]}}, "DD-RSH-CAM": {"method": {"name": "DD-RSH-CAM supercell at one k-point, with the atoms relaxed from where r²SCAN left them after a search in PBEsol, and corrected for its size, with r²SCAN's changes of energy in a larger supercell of 160 atoms", "program": "Our DFT code, after the semilocal runs in VASP 6.6.1, with our own scripts for the search, the relaxations and the size correction", "known_error": "As it's run here, 20 levels of single donors were 0.15 eV from measured ones on average, or 50% of their mean depth, and mostly too deep. The tests of the method as it's run here weren't blind: the calculation, and our rules for which values count, were refined after results on those cases had been seen, though nothing was fitted to them. With an earlier build of VASP, no larger supercell and the atoms held, a blind test missed our pass mark on 17 donors, whose depths were 0.19 eV from measured ones on average (79% of the mean depth)."}, "values": {"host_band_gap_eV": 2.31, "stable_charges": [1, 0], "further_charges_may_be_stable": true, "transition_levels": [{"charges": "+1/0", "rests_on": "a hydrogen-like model with r²SCAN's band mass", "above_valence_band_eV": 2.31, "below_conduction_band_eV": 0.0, "kind": "shallow donor"}]}}}, "formation_energy_from_the_elements_in_mid_gap": {"about": "The guest comes from its element at 0 K, and any atom that it replaces returns to its own, so no compound limits their chemical potentials. The Fermi level is in the middle of HSE06's gap, and each method has its own lowest charge there. The elements have r²SCAN's structures and magnetic orders in each method, but for weak moments and moves worth under 0.05 eV, and any change that r²SCAN found in a larger supercell is added in each. Unless it's noted otherwise, the r²SCAN and rev-vdW-DF2 values are VASP's, shifted by our DFT code's difference from it on single points in r²SCAN. The HSE06 value comes from the same code and supercells as its levels, with no dispersion forces. The rev-vdW-DF2 value comes from single points in VASP on r²SCAN's structures and spins, at each charge within 0.5 eV of the lowest in r²SCAN. HSE06's and rev-vdW-DF2's formation energies haven't been checked against measurements.", "r²SCAN": {"program": "VASP, shifted towards our DFT code", "charge": 1, "energy_eV": 0.7}, "HSE06": {"program": "our DFT code", "charge": 1, "energy_eV": 0.46, "by_charge_with_fermi_level_at_valence_band_top_eV": {"+1": -0.68}}, "rev-vdW-DF2": {"program": "VASP, shifted towards our DFT code", "charge": 1, "energy_eV": 0.69}, "agreement": {"on_the_sign": "they agree", "spread_eV": 0.24, "spread_as_percent_of_the_mean_size": 39}}, "explaining_quantities": {"about": "These are for the first supercell, and the charges that came out stable, except those whose energy is only an estimate. Each functional relaxes from the last one's structure, and stops once it's predicted to gain under 8 meV more (16 in r²SCAN, after its first step), so distances may be a few hundredths of an Å off its own minimum, or still the last one's. One k-point can split bonds that should be equal, by as much as 6% for a soft centre in a narrow gap, and so a splitting of that size doesn't show a real distortion. A guest's move off its site may be false too. Orbitals are Kohn–Sham ones at the supercell's one k-point, which misses the band edges, and count from that functional's own valence-band top with no correction for the cell's charge, so they aren't transition levels. The nearest atoms needn't all be bonded.", "host_band_edges_on_r²SCAN's_structure_with_the_mean_potentials_aligned": {"r²SCAN": {"valence_band_top_eV": 0.0, "conduction_band_bottom_eV": 1.58}, "HSE06": {"valence_band_top_eV": -0.42, "conduction_band_bottom_eV": 1.85}}, "host_static_permittivity_in_r²SCAN_principal_values": [33.6, 38.1, 57.0], "r²SCAN": {"moments_and_shares": "within VASP's atomic spheres", "nearest_atoms_of_the_replaced_atom_Å": {"Ta": [1.95, 2.04, 2.05]}, "by_charge": {"+1": {"no_atom_moved_in_this_functional": true, "nearest_atoms_Å": {"Ta": [2.35, 2.38, 2.44], "N": [2.73, 2.83, 2.85, 2.87]}, "guest_off_its_site_Å": 0.79, "largest_move_of_a_host_atom_Å": 0.3, "the_cell's_moment_μB": 0, "highest_filled_orbital": {"eV": -0.2, "percent_on_the_guest": 6}, "lowest_empty_orbital": {"eV": 1.99, "percent_on_the_guest": 0}}}}, "HSE06": {"moments_and_shares": "Hirshfeld's and Voronoi's, in our DFT code", "nearest_atoms_of_the_replaced_atom_Å": {"Ta": [1.95, 2.04, 2.04]}, "by_charge": {"+1": {"nearest_atoms_Å": {"Ta": [2.36, 2.39, 2.45], "N": [2.74, 2.84, 2.85, 2.85]}, "guest_off_its_site_Å": 0.8, "largest_move_of_a_host_atom_Å": 0.31, "the_cell's_moment_μB": 0, "highest_filled_orbital": {"eV": -0.19, "percent_on_the_guest": 11}, "lowest_empty_orbital": {"eV": 2.73, "percent_on_the_guest": 1}}}}, "DD-RSH-CAM": {"moments_and_shares": "Hirshfeld's and Voronoi's, in our DFT code", "nearest_atoms_of_the_replaced_atom_Å": {"Ta": [1.95, 2.04, 2.04]}, "by_charge": {"+1": {"nearest_atoms_Å": {"Ta": [2.37, 2.4, 2.47], "N": [2.74, 2.84, 2.86, 2.86]}, "guest_off_its_site_Å": 0.81, "largest_move_of_a_host_atom_Å": 0.31, "the_cell's_moment_μB": 0, "highest_filled_orbital": {"eV": -0.17, "percent_on_the_guest": 14}, "lowest_empty_orbital": {"eV": 2.77, "percent_on_the_guest": 1}}}}}, "structure": {"host": {"relaxed_in": "r²SCAN", "relaxed_by": "our DFT code", "cell": {"a": 3.872, "b": 10.262, "c": 10.298}, "sites": [["Ta", "4c", 0, 0.1966, 0.25], ["Ta", "8f", 0, 0.1334, 0.56], ["N", "4c", 0, 0.763, 0.25], ["N", "8f", 0, 0.047, 0.1187], ["N", "8f", 0, 0.3079, 0.0741]], "starting_structure": "a measured one from the Crystallography Open Database"}, "defect_in_r²SCAN": {"supercell_vectors_Å": [[0.0, -10.262, 0.0], [0.0, 0.0, 10.298], [-9.681, -5.131, 0.0]], "the_16_nearest_atoms_from_the_guest_by_charge_Å": {"+1": [["Ta", -0.79, -2.03, -0.87], ["Ta", -0.8, 1.78, 1.37], ["Ta", -0.75, 0.99, -2.1], ["N", -0.89, 0.14, 2.58], ["N", 1.21, -2.47, -0.64], ["N", -0.77, 2.68, -0.6], ["N", -0.89, -0.91, -2.57], ["N", 1.2, 1.59, -2.19], ["N", 1.19, 2.42, 1.25], ["N", 3.1, 0.08, -0.15], ["N", -0.78, -2.87, 1.18], ["Ta", 1.16, 3.34, -0.75], ["Ta", 3.12, -1.79, -0.76], ["Ta", -0.78, -1.74, 3.14], ["N", -2.73, -2.39, -0.62], ["Ta", 3.09, 1.64, 1.21]]}}}, "notes": {"on all the methods": ["Charges from +1 to −1 were calculated, in a supercell of 80 atoms whose images lie 10.3 Å apart. There, at one mean-value k-point, away from Γ, VASP relaxed 38 defect structures with PBEsol, and then, with r²SCAN, the best at each charge that the defect held. A relaxation stops, often at its first step in the second functional, once it is predicted to gain under 4 meV more in the first or 8 meV in the second (16 after its first step), and that gain is counted. One that runs out of steps may have up to 50 meV left. The size correction (after Kumagai and Oba) uses a static permittivity of 34 to 57 by axis. Of the structures in PBEsol, 4 began from random distortions on the reported site, at a charge of +1. Where PBEsol left other forms near the best there, the lowest few were relaxed in r²SCAN too. That stage found no clearly lower state that is counted. Each of three sites of N had its own search through the charges. The numbers here are for the site N2, on which the defect costs least in r²SCAN, to within 0.05 eV, at a charge of +1.", "At a charge of −1 the extra electrons spread widely from each of the search's usual starting structures that settled in PBEsol, whose conduction band lies too low. So four distorted starting structures were relaxed again at a k-point where that band lies 0.11 eV higher. None gave a settled structure with those electrons localised in the gap. A DX centre isn't ruled out.", "The levels on the other sites are only for information, and are from r²SCAN's energies in the first supercell, counted from HSE06's valence-band top. On N1 it costs 0.69 eV more in mid-gap, and has (+1/0) shallow, under 0.01 eV from the conduction-band bottom by a hydrogen-like model. On N3 it costs 0.84 eV more in mid-gap, and has (+1/0) shallow, under 0.01 eV from the conduction-band bottom by a hydrogen-like model.", "Only the nearest neighbours are listed, so longer bonds may be left out.", "An element's sites are numbered in the order in which the structure lists them.", "Every value leaves out spin–orbit coupling, which in r²SCAN hardly changes the host's gap.", "The host was relaxed with its symmetry kept. On a coarser k-mesh that both codes took, VASP's gap with the supercell's PAW files differs from our DFT code's in HSE06 by −0.074 eV (−3.2%), and in DD-RSH-CAM by −0.147 eV (−6.4%). The conduction-band bottom is set by our DFT code's gap, so depths below it from VASP's cells would change by as much against VASP's own.", "DD-RSH-CAM's share of exact exchange comes from the electronic permittivity in r²SCAN, and wasn't made self-consistent. Fitted to the screening in the random-phase approximation on r²SCAN's bands, its inverse range is 1.43 Å⁻¹.", "The search can still miss a lower structure. In 91 settled defects of a random sample, twelve further random starting structures at each charge that they held lowered the least energy at some Fermi level by over 0.1 eV in 11, in r²SCAN's first supercell. The median of those falls was 0.4 eV (17% of the gap), and the largest 1.9 eV. Counting unstable charges too, 27 of 424 states fell by over 0.1 eV. This record's values include no such further random structures.", "To scale any error here, 0.1 eV is 4.4% of this crystal's gap in HSE06. The tests and other runs of ours that the methods' notes cite mostly used earlier builds of the programs."], "on r²SCAN": ["Aligned by the mean electrostatic potential, HSE06's valence-band top lies 0.42 eV below r²SCAN's, and its conduction-band bottom 0.26 eV above r²SCAN's, whose gap is 1.58 eV with the supercell's settings. Unless it is said below, a deep level stays put while those edges move, so its depth changes by that edge's shift.", "With r²SCAN, VASP also relaxed the states that are stable or nearly so in a larger supercell, of 160 atoms whose images lie 12.9 Å apart, and corrected them likewise. That changed their energies by −0.05 eV at +1. The results include those changes, while the structures are the first cell's. Any other charge takes the change of the nearest one that was repeated. Counting from the valence-band top, the first cell alone gave (+1/0) shallow, under 0.01 eV from the conduction-band bottom by a hydrogen-like model.", "The level (+1/0) is shallow: no deeper state of its electron was found by a search that began in PBEsol, and a hydrogen-like model with a calculated band mass of 0.46 free-electron masses binds it by under 0.01 eV.", "At a charge of +1, it has 3 Ta at 2.35 to 2.44 Å and 3 N at 2.73 to 2.85 Å, where N had 3 Ta at 1.95 to 2.05 Å and 2 N at 2.71 Å, and lies 0.8 Å off the site.", "By these energies the crystal can't form from N₂ at 1000 K and 1 bar (−1.03 eV for N), so the growth that needs the least of that gas is taken, whether or not it is the best.", "With the Fermi level less than 0.47 eV above the valence-band top its energy is below zero, so it would form until it had pushed the Fermi level back.", "The supercell's shape and volume were held, and the strain around this S reaches its images, so the formation energies may be too high or too low.", "The chemical potentials rest on energies at 0 K in r²SCAN, by our DFT code, of the elements, the host and any competing phases, each relaxed within its symmetry and searched for lower magnetic states in small cells. Those phases were picked from lists of known and predicted crystals by earlier calculations and learned potentials' estimates, so one may have been missed. Unmeasured cells that seem to be only the host with a little of the guest weren't counted.", "The potentials depend on a compound of which our lists have no measured structure. If it isn't really so stable, the defect would usually cost less."], "on HSE06": ["Our DFT code then relaxed the perfect cell and two of the defect's structures in HSE06, on the same lattice. The perfect cell's atoms moved by up to 0.01 Å, which gained 0.03 eV, and the defect's structures were given the same moves beforehand. The valence-band top and the gap of 2.27 eV are HSE06's by our DFT code for the crystal's own cell, whose atoms were relaxed likewise, but on a k-mesh and with its symmetry kept. That hardly changed the gap.", "At each structure's end our DFT code searched for a lower electronic state, with the net spin free. The atoms were held in that search, so it can miss a state that is lower only once they have moved. For the states that count it found none more than 0.03 eV lower.", "With r²SCAN, VASP also relaxed the states that are stable or nearly so in a larger supercell, of 160 atoms whose images lie 12.9 Å apart, and corrected them likewise. That changed their energies by −0.05 eV at +1. HSE06 wasn't run in that cell, and its energies at those charges are given the same changes. Any other charge takes the change of the nearest one that was repeated.", "As the Fermi level rises through the gap, the defect's charge goes from +1 to 0. (+1/0) is shallow: no deeper state of its electron was found, and a hydrogen-like model with a calculated band mass of 0.46 free-electron masses binds it by under 0.01 eV. No negative state was found to be stable in the gap.", "Counting from the valence-band top, the study from r²SCAN's energies, in the same gap, has (+1/0) shallow, under 0.01 eV from the conduction-band bottom by a hydrogen-like model.", "At a charge of +1, it has 3 Ta at 2.36 to 2.45 Å and 4 N at 2.74 to 2.85 Å, where N had 3 Ta at 1.95 to 2.05 Å and 3 N at 2.61 to 2.72 Å, and lies 0.8 Å off the site.", "In HSE06 some of the charge is in a band at a charge of 0, so that state is left out.", "The defect's own relaxation in HSE06 gained 0.01 eV at +1.", "These further numbers aren't settled. A state at a charge of 0 isn't counted, since some of the charge is in a band. If it is counted, then by HSE06's own states, at +1 and 0, (+1/0) lies 0.25 eV inside the conduction band. The energy of so spread an electron depends on the cell. At its one k-point, the perfect crystal's lowest empty level lies 0.55 eV above the conduction-band bottom, and the electron gains up to 0.13 eV by exchange with itself.", "A shallow level's depth isn't the hybrid's own, since the model takes the mass and permittivity that the study in r²SCAN used."], "on DD-RSH-CAM": ["Our DFT code then relaxed the perfect cell and two of the defect's structures in DD-RSH-CAM, on the same lattice. The perfect cell's atoms moved by up to 0.01 Å, which gained 0.04 eV, and the defect's structures were given the same moves beforehand. The valence-band top and the gap of 2.31 eV are DD-RSH-CAM's by our DFT code for the crystal's own cell, whose atoms were relaxed likewise, but on a k-mesh and with its symmetry kept. That widened the gap by 0.01 eV. DD-RSH-CAM's share of exact exchange falls from 100% at short range to 11% at long range, which is the inverse of the crystal's electronic permittivity, and is half way between at 0.3 Å. Where a band edge is made of d levels whose shell isn't full, DD-RSH-CAM's gap can be far too wide: by 1 to 3 eV in the monoxides from MnO to NiO (Liu et al., 2020, J. Phys.: Condens. Matter 32, 015502). In our tests it is 0.7 eV too wide in TiO₂, whose shell is empty, and in LiCoO₂, whose cobalt has no moment, it is 6.5 eV where HSE06 gives 4.2.", "At each structure's end our DFT code searched for a lower electronic state, with the net spin free. The atoms were held in that search, so it can miss a state that is lower only once they have moved. For the states that count it found none more than 0.03 eV lower.", "With r²SCAN, VASP also relaxed the states that are stable or nearly so in a larger supercell, of 160 atoms whose images lie 12.9 Å apart, and corrected them likewise. That changed their energies by −0.05 eV at +1. DD-RSH-CAM wasn't run in that cell, and its energies at those charges are given the same changes. Any other charge takes the change of the nearest one that was repeated.", "As the Fermi level rises through the gap, the defect's charge goes from +1 to 0. (+1/0) is shallow: no deeper state of its electron was found, and a hydrogen-like model with a calculated band mass of 0.46 free-electron masses binds it by under 0.01 eV. No negative state was found to be stable in the gap.", "Counting from the valence-band top, the study from r²SCAN's energies, in HSE06's gap of 2.3 eV, has (+1/0) shallow, under 0.01 eV from the conduction-band bottom by a hydrogen-like model.", "At a charge of +1, it has 3 Ta at 2.37 to 2.47 Å and 4 N at 2.74 to 2.86 Å, where N had 3 Ta at 1.94 to 2.05 Å and 3 N at 2.61 to 2.72 Å, and lies 0.8 Å off the site.", "In DD-RSH-CAM some of the charge is in a band at a charge of 0, so that state is left out.", "The defect's own relaxation in DD-RSH-CAM gained 0.01 eV at +1.", "These further numbers aren't settled. A state at a charge of 0 isn't counted, since some of the charge is in a band. If it is counted, then by DD-RSH-CAM's own states, at +1 and 0, (+1/0) lies 0.18 eV inside the conduction band. The energy of so spread an electron depends on the cell. At its one k-point, the perfect crystal's lowest empty level lies 0.55 eV above the conduction-band bottom, and the electron gains up to 0.19 eV by exchange with itself.", "A shallow level's depth isn't the hybrid's own, since the model takes the mass and permittivity that the study in r²SCAN used."]}, "run_times": ["HSE06 single point, with a search for lower states, in our DFT code (80 atoms): 618 s on 8 vCPUs (AMD EPYC).", "HSE06 relaxation, with a search for lower states, in our DFT code, 3 runs (80 atoms): 414 to 1,608 s each on 8 vCPUs (AMD EPYC).", "HSE06 band edges of the host in our DFT code (16 atoms): 33 s on 16 vCPUs (AMD EPYC).", "HSE06 relaxation of the host's own cell in our DFT code (16 atoms): 104 s on 8 vCPUs (AMD EPYC).", "HSE06 band edges of the host in our DFT code (16 atoms): 78 s on 8 vCPUs (AMD EPYC).", "DD-RSH-CAM single point, with a search for lower states, in our DFT code (80 atoms): 937 s on 8 vCPUs (AMD EPYC).", "DD-RSH-CAM relaxation, with a search for lower states, in our DFT code, 3 runs (80 atoms): 778 to 1,715 s each on 8 vCPUs (AMD EPYC).", "DD-RSH-CAM band edges of the host in our DFT code (16 atoms): 43 s on 16 vCPUs (AMD EPYC).", "DD-RSH-CAM relaxation of the host's own cell in our DFT code (16 atoms): 138 s on 8 vCPUs (AMD EPYC).", "DD-RSH-CAM band edges of the host in our DFT code (16 atoms): 245 s on 8 vCPUs (Intel Xeon).", "HSE06 single point of a reference in our DFT code, 2 runs (2 to 32 atoms): 8 to 83 s each on 8 vCPUs (AMD EPYC).", "r²SCAN single point, with a search for lower states, in our DFT code, 2 runs (80 atoms): 58 to 60 s each on 8 vCPUs (AMD EPYC).", "r²SCAN single point of a reference in our DFT code, 2 runs (2 to 32 atoms): 3 to 6 s each on 8 vCPUs (AMD EPYC)."]}